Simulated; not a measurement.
{"formula": "Y3Cu3Sb4", "space_group": "I-43d", "property": "surface energy and band edges", "of": {"face": "(1 0 0)", "terminations": ["half a plane of YCu, with 2 Sb at 0.45 Å beneath it as cut", "half a plane of YCu, with 2 Sb at 0.45 Å beneath it as cut"]}, "method": {"name": "r²SCAN on a slab", "program": "dft", "known_error": "In our r²SCAN tests on ten faces, ionisation energies were 0.8 eV too low on average and up to 1.7 (MgO and ZnO), and seven faces' affinities 0.4 eV off on average and up to 1.2; the surface energy is untested."}, "notes": ["The band edges are the crystal's own, and leave out the face's states in the gap, which either side may hold.", "The cut leaves half of one plane on each side, and a face that ends in a whole plane can have very different values.", "The cut breaks 17.5 Y–Sb (3.26 to 3.37 Å) and 6.6 Cu–Sb (2.65 Å) bonds per nm², besides 8.7 Y–Cu (2.93 Å) contacts, for the two new faces together.", "The slab's two sides end in the same planes, but their atoms may lie differently, so its energy and stress are their means, and any pair of numbers has one for each.", "The slab is bare and stoichiometric. A learned potential (PET-OMat) chose its cut and starting positions, from which r²SCAN relaxed it, with its middle held. A reconstruction may have been missed.", "The values leave out spin–orbit coupling."], "caution": "Some of these results are doubtful; see the notes after them.", "structure": {"cell": {"a": 9.569}, "sites": [["Y", "12a", 0.375, 0, 0.25], ["Cu", "12b", 0.875, 0, 0.25], ["Sb", "16c", 0.0782, 0.0782, 0.0782]], "relaxed_in": "r²SCAN", "starting_structure": "a calculated one from the Materials Project", "slab": {"atoms": 200, "thickness_A": 23.9, "surface_cell": {"a": 9.57, "b": 19.14, "gamma": 90.0}}}, "values": {"mean_surface_energy_J_per_m2": 1.1, "ionisation_energy_eV": [4.24, 4.24], "electron_affinity_eV": [3.8, 3.8], "filled_surface_states_above_valence_top_eV": 0.29, "mean_tensile_surface_stress_averaged_over_directions_N_per_m": -0.2, "outer_atoms_move_out_from_slab_middle_A": [{"Y": -0.57, "Cu": -0.25}, {"Y": -0.6, "Cu": -0.2}]}, "ground_state": {"method": "r²SCAN", "program": "dft", "energy_above_hull_meV_per_atom": 8, "magnetic_order": "none"}, "notes_on_the_results": {"notes": ["HSE06 wasn't run on this slab, and so gives no band edges, but it gives the crystal a gap of 0.63 eV.", "Another cut of this face gives 1.21 J/m².", "Another cut of this face, which the learned potential puts about as low or lower, wasn't calculated to the end or failed a check.", "The remaining notes are on the crystal's structure and ground state.", "In r²SCAN, a gap as narrow as this crystal's is often half the real one, or less."]}, "run_times": {"this_property": ["The learned potential PET-OMat, first guess at the structure, which DFT may not use (20 atoms): 7 s on 4 vCPUs (AMD EPYC).", "The learned potential PET-OMat, screening and relaxations of candidate slabs, 3 runs (at most 128 atoms): from 83 s (1 face) to 4.0 min (7 faces) on 16 vCPUs, summing to 6.9 min.", "r²SCAN single point, 26 runs: from 26 s (60 atoms, 9 k-points, cell with vacuum) to 9.5 min (200 atoms, 6 k-points, cell with vacuum) on 16 vCPUs, summing to 87 min.", "r²SCAN single point, 4 runs: from 46 s (40 atoms, 4 k-points, cell with vacuum) to 72 s (20 atoms, 80 k-points) on 4 vCPUs, summing to 3.9 min.", "r²SCAN single point (200 atoms, 18 k-points, cell with vacuum): 11 min on 32 vCPUs (Intel Xeon).", "r²SCAN relaxation in a fixed cell, 9 runs (cell with vacuum): from 47 s (40 atoms, 9 k-points, 5 steps) to 6.5 min (120 atoms, 6 k-points, 7 steps) on 16 vCPUs (Intel Xeon), summing to 31 min.", "r²SCAN relaxation in a fixed cell (200 atoms, 6 k-points, cell with vacuum, 6 steps): 8.9 min on 32 vCPUs (Intel Xeon).", "HSE06 single point with band energies (20 atoms, 32 k-points, bands at 1 k-point): 91 s on 16 vCPUs (AMD EPYC).", "r²SCAN single point with band energies, 2 runs (20 atoms, bands at 1 k-point): 19 s (32 k-points) and 31 s (4×4×4 k-mesh) on 4 vCPUs (Intel Xeon).", "r²SCAN single point with band energies, 2 runs (cell with vacuum): 2.6 min (60 atoms, 16 k-points, bands at 20 k-points) and 5.8 min (100 atoms, 9 k-points, bands at 12 k-points) on 16 vCPUs (Intel Xeon).", "r²SCAN single point with band energies (200 atoms, 6 k-points, bands at 10 k-points, cell with vacuum): 18 min on 32 vCPUs (Intel Xeon).", "HSE06 single point, 3 runs (cell with vacuum): from 65 s (40 atoms, 4 k-points) to 12 min (60 atoms, 6 k-points) on 16 vCPUs, summing to 17 min.", "Together these used 61 vCPU-hours.", "These runs were for 8 cuts of its faces together."]}}